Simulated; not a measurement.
{"formula": "Rb2NaNbOF5", "space_group": "I4mm", "property": "effective masses", "method": {"name": "r²SCAN without spin–orbit coupling or phonons, as the bare bands' conductivity masses, averaged over each edge's carriers at 300 K", "program": "The DFT code and BoltzTraP2 26.3.1"}, "notes": ["A carrier's mass is the harmonic mean over directions.", "The distance to the next band is the least at one k-point, among the states within 0.1 eV of the edge.", "The masses are averaged over magnetic domains.", "The moments are held in their order, which a real crystal may have lost at 300 K. Another order, even of nearly the same energy, can halve or double a heavy mass.", "Values are capped at 50 mₑ. A heavier mass is only rough, and the interpolation's noise can make it far too light.", "The remaining notes are on the crystal's structure and ground state.", "r²SCAN can choose the wrong magnetic order, or give one to a crystal that really has none."], "caution": "Some of these results are doubtful; see the notes after them.", "structure": {"cell": {"a": 6.135, "c": 8.543}, "sites": [["Rb", "4b", 0, 0.5, 0], ["Na", "2a", 0, 0, 0.2457], ["Nb", "2a", 0, 0, 0.765], ["O", "2a", 0, 0, 0.9728], ["F", "2a", 0, 0, 0.5152], ["F", "8c", 0.2377, 0.2377, 0.7389]], "relaxed_in": "r²SCAN", "starting_structure": "a calculated one from the Open Quantum Materials Database"}, "values": {"electron_mass_mₑ": 20, "electron_masses_by_direction_mₑ": {"in the ab plane": 28, "along c": 13}, "electron_density_of_states_mass_mₑ": 13, "effective_density_of_conduction_states_at_300_K_per_cm3": 1.2e+21, "distance_to_the_next_conduction_band_of_its_spin_eV": 0.0, "hole_mass_mₑ": "over 50", "hole_masses_by_direction_mₑ": {"in the ab plane": "over 50", "along c": "over 50"}, "hole_density_of_states_mass_mₑ": 30, "effective_density_of_valence_states_at_300_K_per_cm3": 4.1e+21, "distance_to_the_next_valence_band_of_its_spin_eV": "over 3"}, "ground_state": {"method": "r²SCAN", "program": "dft", "energy_above_hull_meV_per_atom": 5, "magnetic_order": "antiferromagnetic", "kind_of_order_is_decided_in_this_method": false}, "notes_on_the_results": {"notes": ["Holes: 680 mₑ in the ab plane and 410 along c, with a harmonic mean of 560. Their density-of-states mass, with all bands and valleys, is 30.0 mₑ. At the edge's own wavevector, the next band of its spin lies 4.49 eV lower. Among the states within 0.1 eV of the edge, that vertical distance falls to about 4.38 eV.", "The gap of these bands, 1.78 eV, is well under HSE06's, 3.25, so their edges may be other states than the real ones, or have other shapes.", "The magnetic cell is twice as large as the crystal's primitive cell. That folds the bands, so the next band can be the same one, brought from another wavevector.", "A check of the slopes at some points suggests that the interpolation makes the electrons about 9% too heavy.", "The remaining notes are on the crystal's structure and ground state.", "The magnetic order is undecided, since the lowest states are too close to rank with confidence.", "The gap depends on the order: in r²SCAN and on the same k-points, another state, with a net moment of 1.0 μB per formula unit, has a gap that is 0.06 eV narrower.", "Without a U, the gap in r²SCAN of a compound with moments on an open d shell can be several times too narrow."], "on_the_method": {"known_error": "We have no test on magnets or on bands as narrow as its electrons' and holes', whose masses depend strongly on the functional, and whose real carriers often hop as small polarons."}}, "run_times": {"this_property": ["r²SCAN single point with band energies, 4 runs (20 atoms, 108 k-points, spin-polarised): from 13 s (bands at 36 k-points) to 3.3 min (bands at 320 k-points) on 16 vCPUs, summing to 7.3 min.", "BoltzTraP2, band interpolation and Boltzmann transport (20 atoms, 10 bands, 106 irreducible k-points): 4 s on 4 vCPUs (Intel Xeon).", "Together these used 2.0 vCPU-hours."]}}